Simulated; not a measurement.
{"formula": "Y3Ru2Ge3", "space_group": "Cmcm", "property": "plasma frequency and Fermi velocity", "method": {"name": "r²SCAN", "program": "The DFT code and BoltzTraP2 26.3.1", "known_error": "In our tests on 28 metals, its plasma frequencies missed the measured ones by 13% in the median and were mostly too high, most of all in the magnets Fe and FeSn, at 1.7 and 2.6 times the measured."}, "notes": ["BoltzTraP2 interpolated the bands from 303 irreducible k-points. The sums over the Fermi surface are at 300 K, without spin–orbit coupling. The plasma frequency is Drude's, unscreened. All electrons are taken to have one mean free path λ, which isn't calculated. Correlations that make electrons heavier are left out."], "structure": {"cell": {"a": 4.248, "b": 10.845, "c": 13.95}, "sites": [["Y", "4c", 0, 0.1457, 0.25], ["Y", "8f", 0, 0.4208, 0.1125], ["Ru", "8f", 0, 0.2863, 0.5819], ["Ge", "4c", 0, 0.8345, 0.25], ["Ge", "8f", 0, 0.1181, 0.0406]], "relaxed_in": "r²SCAN", "starting_structure": "a calculated one from the Open Quantum Materials Database"}, "values": {"plasma_frequency_eV": 2.16, "rms_fermi_velocity_1e5_m_per_s": 3.02, "resistivity_times_mean_free_path_1e-16_ohm_m2": 34.0, "lowest_plasma_frequency_eV": 1.72, "highest_plasma_frequency_eV": 2.79, "resistivity_times_mean_free_path_along_best_axis_1e-16_ohm_m2": 21.8, "resistivity_times_mean_free_path_along_worst_axis_1e-16_ohm_m2": 50.4}, "ground_state": {"method": "r²SCAN", "program": "dft", "energy_above_hull_meV_per_atom": 5, "magnetic_order": "none"}, "notes_on_the_results": {"notes": ["The plasma frequency is 2.79 eV along a, 1.81 along b and 1.72 along c, with a root mean square of 2.16.", "The resistivity times λ is 21.8 × 10⁻¹⁶ Ω m² along a, 44.4 along b and 50.4 along c, with a harmonic mean of 34.0."]}, "run_times": {"this_property": ["r²SCAN single point with band energies, 5 runs (16 atoms, 180 k-points): from 14 s (bands at 60 k-points) to 36 s (bands at 320 k-points) on 16 vCPUs (AMD EPYC), summing to 2.0 min.", "BoltzTraP2, band interpolation and Boltzmann transport, 3 runs (16 atoms): from 3 s (8 bands, 60 irreducible k-points) to 4 s (9 bands, 303 irreducible k-points) on 4 vCPUs (AMD EPYC), summing to 11 s.", "Together these used 33 vCPU-minutes."]}}